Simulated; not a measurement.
{"formula": "BaV4F12", "space_group": "I4/mmm", "property": "Bader charges", "method": {"name": "r²SCAN+U (U = 1 eV on V), with Bader's analysis of the density", "program": "our DFT code", "known_error": "In our tests on over 100 crystals, our DFT code's and VASP's mean charges of an element differed by 0.01 e in the median, and by about 0.3 e at most, in perchlorates, where our DFT code's match a calculation with all the electrons."}, "notes": ["A Bader charge is not an oxidation state: in a salt it's usually smaller, and in an alloy it also counts how the atoms share the space.", "Our own script averages the atoms' charges, and gives any maximum of the density on a bond between two like atoms of a non-metal or metalloid to those atoms.", "Electrons between the atoms, as in an electride, count as an atom's unless the density has a maximum there.", "The remaining notes are on the crystal's structure and ground state.", "r²SCAN+U can choose the wrong magnetic order, or give one to a crystal that really has none.", "With a U, an order of the d orbitals can distort a crystal far more than it really does."], "caution": "The crystal's structure or ground state is in some doubt; see the notes after the results.", "values": {"mean_charges_e": {"Ba": 1.71, "V": 1.92, "F": -0.78}, "mean_basin_volumes_Å3": {"Ba": 20.7, "V": 8.9, "F": 14.9}}, "structure": {"cell": {"a": 8.061, "c": 7.958}, "sites": [["Ba", "2a", 0, 0, 0], ["V", "8f", 0.25, 0.25, 0.25], ["F", "8h", 0.2441, 0.2441, 0], ["F", "16n", 0, 0.2418, 0.2405]], "relaxed_in": "r²SCAN+U (U = 1 eV on V)", "starting_structure": "a calculated one from the Alexandria database"}, "ground_state": {"method": "r²SCAN+U", "program": "our DFT code", "energy_above_hull_meV_per_atom": 35, "magnetic_order": "antiferromagnetic"}, "notes_on_the_results": {"notes": ["The basins leave out 9% of the cell, where the density is under 0.001 electrons per bohr³.", "The remaining notes are on the crystal's structure and ground state.", "The crystal's relaxation began in space group Fmmm with 17 atoms in the primitive cell, and ended within 0.03 Å of the higher symmetry of space group I4/mmm.", "The crystal comes out as a metal with its U, which suits insulators: a U favours moments, and an order of charges or orbitals that would open a gap can be missed."]}, "run_times": {"this_property": ["Our DFT code, r²SCAN+U single point with Bader charges (17 atoms, 864 k-points, spin-polarised): 2.3 min on 16 vCPUs (AMD EPYC)."]}}